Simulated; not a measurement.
{"formula": "Ti3NbIn2N2", "space_group": "P3m1", "property": "Bader charges", "method": {"name": "r²SCAN, with Bader's analysis of the density", "program": "our DFT code", "known_error": "In our tests on over 100 crystals, our DFT code's and VASP's mean charges of an element differed by 0.01 e in the median, and by about 0.3 e at most, in perchlorates, where our DFT code's match a calculation with all the electrons."}, "notes": ["Sites are numbered by element in the order of the structure's list, and are given only where an element's atoms differ by 0.05 e or more.", "A Bader charge is not an oxidation state: in a salt it's usually smaller, and in an alloy it also counts how the atoms share the space.", "Our own script averages the atoms' charges, and gives any maximum of the density on a bond between two like atoms of a non-metal or metalloid to those atoms.", "Electrons between the atoms, as in an electride, count as an atom's unless the density has a maximum there."], "caution": "The crystal's structure or ground state is in some doubt; see the notes after the results.", "values": {"mean_charges_e": {"Ti": 1.42, "Nb": 1.03, "In": -0.76, "N": -1.89}, "charges_of_unlike_sites_e": {"In1": -0.65, "In2": -0.87, "N1": -1.96, "N2": -1.83}, "mean_basin_volumes_Å3": {"Ti": 10.3, "Nb": 15.0, "In": 23.9, "N": 11.4}}, "structure": {"cell": {"a": 3.085, "c": 14.154}, "sites": [["Ti", "1a", 0, 0, 0], ["Ti", "1a", 0, 0, 0.3374], ["Ti", "1b", "1/3", "2/3", 0.4939], ["Nb", "1b", "1/3", "2/3", 0.8346], ["In", "1a", 0, 0, 0.6623], ["In", "1b", "1/3", "2/3", 0.1689], ["N", "1c", "2/3", "1/3", 0.4154], ["N", "1c", "2/3", "1/3", 0.9263]], "relaxed_in": "r²SCAN", "starting_structure": "a calculated one, made by putting other elements into a structure from the Materials Project or the Crystallography Open Database and relaxing it with the learned potential PET-OMat"}, "ground_state": {"method": "r²SCAN", "program": "our DFT code", "energy_above_hull_meV_per_atom": 36, "magnetic_order": "ferromagnetic", "kind_of_order_is_decided_in_this_method": false}, "notes_on_the_results": {"notes": ["The remaining notes are on the crystal's structure and ground state.", "The magnetic order is undecided, since the lowest states are too close to rank with confidence. DFT often gives a metal weak moments that the real one lacks, so this one's may not be real."]}, "run_times": {"this_property": ["Our DFT code, r²SCAN single point with Bader charges (8 atoms, 972 k-points, spin-polarised): 35 s on 16 vCPUs (AMD EPYC)."]}}